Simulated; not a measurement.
{"material": "amorphous SiO₂/largely crystalline HfO₂ with an oxide layer of 75% Ga and 25% Nb", "family": "dipole layers between amorphous silica and largely crystalline hafnia", "design": {"dopant": "Nb", "codopant": "Ga", "share": 75}, "added_cations_1e14_per_cm2": {"Ga": 5.44, "Nb": 1.81}, "method": "Learned potentials made this structure. NEP89 quenched the two films, and PET-MAD relaxed them, and then, with every mass set to 25 u, melted the middle of the stack at 5000 K, held it at 3200 K for 4.5 ps, cooled it to 1400 K in 9 ps and then to 100 K, and relaxed it. r²SCAN at 500 eV (PAW, Γ point, dipole correction) then relaxed it for up to 12 steps, towards 0.12 eV/Å. Atoms tagged 0 stayed where the potentials put them, and those tagged 2 moved as one body. The undoped stacks' and crystalline oxides' values were calculated beforehand in the DFT code, with the same PAW files. A threshold shift is the vacuum step of a blank, which is the same stack with a layer of HfO₂, less this stack's.", "check_against_measurements": "This method missed its check: for six elements, differences between mean shifts were 0.32 V off, where 0.25 was allowed and predicting no change gives 0.44. That supports a large change's direction, and not its size. The other quantities are unchecked. No measured shift was compared for Ga. No measured shift was compared for Nb.", "limits": "There is no silicon channel, gate metal or fixed charge, and the layer was put at the interface by hand. The potentials have no explicit long-range electrostatics. PET-MAD's energies favour large dipoles more than r²SCAN's do, so it probably exaggerates differences between layers. The slab's free faces can set its gap. The melt's height is fixed by an assumed volume for each oxide, which the added thickness mostly repeats.", "note": "This is one small glass. Its step scatters from glass to glass by 0.6 to 1.2 V, depending on the layer, so only the mean of many is a prediction. A state's shares are as the DFT code divides it among the atoms, and another division would give other shares.", "zero_of_the_shifts": "The blank only adds HfO₂ to HfO₂, which should shift nothing, yet its vacuum step lies 0.26 ± 0.05 V from that of the stack with no layer, for an unknown cause. So the zero of these shifts is unsure by about that much, and those from the blank were mostly more negative than the measured ones.", "threshold_shift_of_all_cells_V": {"mean": 0.107, "standard_error": 0.062, "cells": 126, "mean_from_the_stack_with_no_layer": 0.369}, "r2SCAN": {"vacuum_step_hafnia_less_silica_eV": -1.068, "slab_gap_eV": 3.174, "highest_filled_state_shares": {"O": 0.95, "Si": 0.0, "Hf": 0.03, "Ga": 0.01, "Nb": 0.0}, "lowest_empty_state_shares": {"O": 0.33, "Si": 0.0, "Hf": 0.04, "Ga": 0.0, "Nb": 0.62}, "threshold_shift_V": -0.349, "largest_force_left_eV_per_angstrom": 0.494, "dopants": {"Ga": {"effective_coordination_number": 4.18, "oxygen_bond_angstrom": 1.874, "share_of_its_oxygens_on_Si": 0.45, "share_of_its_oxygens_on_Hf": 0.6}, "Nb": {"effective_coordination_number": 4.59, "oxygen_bond_angstrom": 1.909, "share_of_its_oxygens_on_Si": 0.33, "share_of_its_oxygens_on_Hf": 0.56}}, "Si_O_Si_bridges": 39, "oxygens_on_one_Si": 18, "O_O_bonds": 0}, "structure_from_the_learned_potentials": {"cell_angstrom": [10.5, 10.5, 29.0], "elements": "O O O O O O Si O O O O O Si Si O O Si O O Si O O Si Si O O O Si O Si Si O O O O O Si O O O Si O O Si Si Si O Si Si Si Si Si O O Si Si O O O O O Si O O Si O O O O O O O Hf O Hf Hf O Hf Hf Hf O Hf O O O O O O O Hf Hf O Hf Hf O O O O Hf O O O Hf O O O O Hf O O O O O Hf O O O Hf Hf Hf O Hf O O O Hf Hf O O O O O O O O O O Hf Hf O O O Hf O O O O Ga Ga Nb Ga O O Ga O O O O O Ga O O O Nb Ga O", "tags": "1101110100001111010000111111010101100110101000101111100111111001100000012111212122221221212121112122112121121112211121111222212211221222212111221111111111111111111111", "positions_angstrom": [[6.805, 3.386, 11.355], [7.184, 10.3, 13.512], [5.738, 10.232, 6.301], [6.044, 2.988, 15.331], [4.845, 9.534, 12.529], [3.563, 0.259, 10.691], [6.43, 6.566, 7.53], [4.292, 5.267, 10.737], [1.25, 0.537, 7.414], [0.655, 1.933, 5.294], [3.642, 8.702, 6.74], [6.142, 5.999, 9.051], [4.832, 1.935, 14.953], [5.016, 6.561, 10.05], [10.05, 1.373, 9.12], [7.997, 7.701, 12.666], [0.728, 7.141, 7.93], [2.288, 2.014, 9.372], [9.621, 7.134, 5.384], [8.644, 1.46, 8.269], [10.139, 5.967, 7.688], [3.02, 0.403, 5.621], [3.438, 5.388, 12.1], [0.077, 5.515, 14.908], [10.32, 4.417, 18.202], [8.913, 8.529, 15.356], [8.585, 5.358, 11.496], [7.813, 4.158, 12.317], [0.461, 9.756, 5.189], [9.189, 6.628, 12.319], [0.999, 1.764, 8.451], [4.29, 6.211, 13.321], [2.16, 6.698, 7.278], [1.065, 7.407, 9.482], [4.952, 2.317, 9.722], [4.944, 6.432, 6.815], [1.363, 0.512, 5.798], [7.597, 2.298, 9.194], [9.638, 5.969, 13.705], [7.773, 0.113, 8.043], [3.737, 1.275, 9.474], [8.379, 9.39, 5.872], [0.587, 1.861, 14.329], [7.14, 9.61, 6.929], [4.124, 10.233, 6.679], [3.674, 7.267, 7.45], [3.41, 2.754, 15.163], [10.28, 2.947, 6.279], [1.373, 7.388, 11.052], [7.488, 8.002, 15.963], [3.356, 9.784, 11.925], [6.457, 2.18, 10.339], [8.861, 3.162, 13.072], [0.056, 8.493, 7.335], [9.87, 8.713, 5.882], [5.938, 0.271, 12.664], [1.596, 5.93, 14.61], [2.027, 6.038, 11.616], [6.833, 4.982, 13.372], [10.384, 7.498, 11.699], [2.054, 4.352, 16.568], [9.252, 5.818, 6.332], [8.962, 2.128, 6.817], [5.699, 7.36, 11.26], [9.667, 2.659, 14.405], [9.746, 4.379, 5.688], [3.961, 7.389, 9.045], [6.796, 8.162, 7.593], [7.65, 5.815, 6.737], [4.055, 0.388, 8.172], [0.745, 3.134, 7.594], [2.568, 0.073, 13.114], [5.077, 6.663, 22.281], [6.575, 5.673, 18.782], [4.942, 9.652, 17.16], [8.69, 5.612, 18.166], [5.076, 2.779, 23.754], [6.732, 7.846, 19.456], [3.326, 4.075, 23.384], [1.553, 0.258, 18.562], [1.577, 2.78, 23.757], [6.828, 9.326, 23.382], [10.327, 0.296, 21.996], [6.826, 2.826, 21.8], [6.462, 9.207, 16.017], [5.079, 8.031, 23.752], [5.076, 10.472, 23.806], [10.162, 10.06, 13.291], [3.324, 2.824, 21.8], [1.533, 5.493, 18.477], [3.326, 9.326, 23.382], [8.207, 9.437, 19.732], [6.824, 4.075, 23.384], [10.298, 2.924, 19.652], [5.95, 9.692, 18.853], [8.48, 4.156, 19.705], [3.326, 0.298, 21.992], [7.045, 1.767, 17.949], [8.574, 6.662, 22.282], [10.33, 8.076, 21.796], [1.426, 9.257, 19.962], [8.753, 1.545, 20.196], [10.327, 9.323, 23.383], [1.406, 1.472, 20.148], [3.328, 5.548, 21.995], [10.283, 6.981, 18.512], [5.12, 1.546, 20.159], [1.576, 6.662, 22.28], [0.364, 1.968, 17.806], [10.298, 3.952, 15.165], [1.286, 8.756, 15.066], [8.577, 8.03, 23.753], [8.576, 10.472, 23.811], [6.963, 0.785, 19.584], [7.781, 4.49, 16.575], [3.278, 9.784, 18.355], [10.327, 2.823, 21.802], [0.462, 8.014, 16.701], [9.979, 8.517, 19.77], [3.567, 3.177, 19.76], [5.049, 4.225, 20.422], [5.078, 1.412, 22.282], [3.328, 8.075, 21.798], [1.576, 5.221, 23.807], [5.076, 5.222, 23.809], [3.239, 4.84, 14.837], [1.576, 1.412, 22.284], [8.578, 2.781, 23.757], [4.798, 7.668, 17.828], [3.543, 4.945, 18.545], [8.573, 5.221, 23.81], [6.825, 5.548, 21.994], [1.808, 6.663, 20.15], [6.83, 8.076, 21.797], [1.576, 8.03, 23.751], [6.829, 0.3, 21.994], [1.577, 10.471, 23.81], [3.148, 8.045, 19.539], [10.325, 4.076, 23.386], [10.495, 9.55, 17.912], [4.969, 7.233, 20.245], [8.465, 6.878, 20.127], [8.578, 1.413, 22.285], [10.324, 5.548, 21.996], [6.44, 0.8, 11.202], [2.957, 2.11, 17.97], [8.715, 1.839, 15.387], [8.592, 9.241, 13.649], [6.554, 4.987, 15.262], [1.165, 10.453, 14.3], [4.951, 5.827, 17.826], [6.778, 6.895, 14.949], [7.751, 7.446, 17.476], [7.503, 2.6, 16.463], [3.114, 4.084, 12.969], [1.814, 0.537, 16.16], [10.061, 6.245, 16.254], [5.131, 1.47, 13.43], [4.745, 0.731, 15.996], [6.788, 4.324, 20.293], [1.628, 3.959, 19.863], [4.868, 5.309, 16.02], [2.396, 8.561, 11.508], [1.78, 2.456, 16.575], [6.14, 6.837, 12.969], [2.141, 7.341, 17.626]]}, "structure_after_r2SCAN": {"cell_angstrom": [10.5, 10.5, 29.0], "elements": "O O O O O O Si O O O O O Si Si O O Si O O Si O O Si Si O O O Si O Si Si O O O O O Si O O O Si O O Si Si Si O Si Si Si Si Si O O Si Si O O O O O Si O O Si O O O O O O O Hf O Hf Hf O Hf Hf Hf O Hf O O O O O O O Hf Hf O Hf Hf O O O O Hf O O O Hf O O O O Hf O O O O O Hf O O O Hf Hf Hf O Hf O O O Hf Hf O O O O O O O O O O Hf Hf O O O Hf O O O O Ga Ga Nb Ga O O Ga O O O O O Ga O O O Nb Ga O", "tags": "1101110100001111010000111111010101100110101000101111100111111001100000012111212122221221212121112122112121121112211121111222212211221222212111221111111111111111111111", "positions_angstrom": [[6.602, 3.548, 11.255], [6.978, 10.48, 13.637], [5.738, 10.232, 6.301], [5.665, 3.217, 15.327], [4.661, 9.625, 12.662], [3.513, 0.21, 10.67], [6.43, 6.566, 7.53], [4.31, 5.298, 10.74], [1.25, 0.537, 7.414], [0.655, 1.933, 5.294], [3.642, 8.702, 6.74], [6.142, 5.999, 9.051], [4.454, 2.139, 14.98], [5.006, 6.585, 10.035], [10.048, 1.37, 9.108], [7.804, 7.828, 12.664], [0.728, 7.141, 7.93], [2.272, 2.001, 9.38], [9.621, 7.134, 5.384], [8.644, 1.46, 8.269], [10.139, 5.967, 7.688], [3.02, 0.403, 5.621], [3.356, 5.431, 12.029], [-0.066, 5.593, 14.888], [9.7, 4.695, 18.214], [8.496, 8.672, 15.471], [8.365, 5.498, 11.563], [7.469, 4.358, 12.31], [0.461, 9.756, 5.189], [8.999, 6.731, 12.407], [0.999, 1.764, 8.451], [4.042, 6.384, 13.252], [2.16, 6.698, 7.278], [0.983, 7.469, 9.486], [4.906, 2.316, 9.668], [4.944, 6.432, 6.815], [1.363, 0.512, 5.798], [7.591, 2.256, 9.255], [9.287, 6.136, 13.892], [7.773, 0.113, 8.043], [3.71, 1.251, 9.475], [8.379, 9.39, 5.872], [-0.032, 1.845, 13.758], [7.14, 9.61, 6.929], [4.124, 10.233, 6.679], [3.674, 7.267, 7.45], [3.034, 2.97, 15.18], [10.28, 2.947, 6.279], [1.257, 7.384, 11.061], [6.979, 8.238, 15.984], [3.194, 9.823, 11.955], [6.383, 2.233, 10.346], [8.407, 3.372, 13.158], [0.056, 8.493, 7.335], [9.87, 8.713, 5.882], [5.719, 0.413, 12.774], [1.355, 5.945, 14.254], [1.955, 6.002, 11.452], [6.472, 5.177, 13.342], [10.289, 7.42, 11.756], [1.721, 4.662, 16.536], [9.252, 5.818, 6.332], [8.962, 2.128, 6.817], [5.59, 7.496, 11.214], [9.302, 2.789, 14.362], [9.746, 4.379, 5.688], [3.961, 7.389, 9.045], [6.796, 8.162, 7.593], [7.65, 5.815, 6.737], [4.055, 0.388, 8.172], [0.745, 3.134, 7.594], [2.314, 0.19, 13.03], [4.464, 6.983, 22.318], [5.982, 5.91, 18.846], [4.38, 9.842, 17.146], [8.072, 5.865, 18.298], [4.463, 3.099, 23.792], [6.142, 8.151, 19.473], [2.713, 4.395, 23.422], [1.023, 0.565, 18.674], [0.964, 3.099, 23.794], [6.214, 9.646, 23.419], [9.714, 0.616, 22.033], [6.213, 3.145, 21.837], [5.947, 9.436, 16.0], [4.466, 8.351, 23.789], [4.463, 10.791, 23.844], [9.956, 9.837, 13.229], [2.711, 3.144, 21.837], [0.914, 5.832, 18.375], [2.713, 9.645, 23.419], [7.664, 9.719, 19.749], [6.211, 4.395, 23.421], [9.724, 3.234, 19.69], [5.43, 9.991, 18.797], [7.895, 4.458, 19.828], [2.713, 0.617, 22.03], [6.556, 2.12, 17.968], [7.961, 6.981, 22.319], [9.717, 8.396, 21.833], [0.861, 9.599, 20.063], [8.168, 1.853, 20.23], [9.714, 9.643, 23.42], [0.832, 1.816, 20.214], [2.714, 5.868, 22.032], [9.623, 7.285, 18.417], [4.577, 1.866, 20.19], [0.963, 6.981, 22.317], [-0.073, 2.284, 17.874], [10.201, 3.974, 15.104], [1.024, 9.108, 15.254], [7.964, 8.35, 23.79], [7.963, 10.792, 23.848], [6.395, 1.102, 19.577], [7.391, 4.775, 16.565], [2.721, 10.074, 18.371], [9.714, 3.143, 21.839], [-0.073, 8.352, 16.674], [9.424, 8.784, 19.776], [2.957, 3.556, 19.824], [4.434, 4.57, 20.531], [4.464, 1.732, 22.319], [2.714, 8.394, 21.835], [0.963, 5.541, 23.844], [4.463, 5.541, 23.846], [2.989, 4.993, 14.739], [0.963, 1.731, 22.321], [7.965, 3.1, 23.794], [4.288, 7.913, 17.81], [2.956, 5.324, 18.602], [7.96, 5.541, 23.848], [6.212, 5.867, 22.032], [1.11, 6.993, 20.159], [6.217, 8.396, 21.834], [0.963, 8.349, 23.788], [6.216, 0.619, 22.031], [0.964, 10.79, 23.847], [2.518, 8.332, 19.585], [9.712, 4.395, 23.423], [10.01, 9.861, 17.96], [4.374, 7.576, 20.269], [7.884, 7.181, 20.154], [7.965, 1.732, 22.322], [9.711, 5.867, 22.034], [6.288, 0.933, 11.331], [2.516, 2.381, 18.081], [8.421, 2.088, 15.497], [8.307, 9.316, 13.674], [6.166, 5.226, 15.25], [0.836, 10.666, 14.151], [4.406, 6.085, 17.837], [6.378, 7.137, 14.895], [7.141, 7.65, 17.489], [7.135, 2.871, 16.476], [3.107, 4.131, 12.919], [1.252, 1.052, 15.94], [10.247, 6.355, 16.286], [4.844, 1.587, 13.502], [4.286, 0.982, 16.06], [6.176, 4.594, 20.372], [1.026, 4.311, 19.835], [4.493, 5.55, 16.042], [2.266, 8.562, 11.567], [1.376, 2.804, 16.685], [5.874, 7.039, 12.955], [1.586, 7.707, 17.741]]}, "run_times": ["melt and quench of 2 cells with the learned potential PET-MAD, 64 runs (166 atoms): 2,062 to 4,913 s each on 4 vCPUs (AMD EPYC, Intel Xeon).", "r²SCAN relaxation, 128 runs (166 atoms): 105 to 1,262 s each on 16 vCPUs (AMD EPYC, Intel Xeon).", "HSE06 single point, 4 runs (166 atoms): 441 to 734 s each on 16 vCPUs (AMD EPYC)."]}